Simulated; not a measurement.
{"material": "amorphous SiO₂/largely crystalline HfO₂ with an oxide layer of 75% Cs and 25% Ga", "family": "dipole layers between amorphous silica and largely crystalline hafnia", "design": {"dopant": "Ga", "codopant": "Cs", "share": 75}, "added_cations_1e14_per_cm2": {"Cs": 5.44, "Ga": 1.81}, "method": "Learned potentials made this structure. NEP89 quenched the two films, and PET-MAD relaxed them, and then, with every mass set to 25 u, melted the middle of the stack at 5000 K, held it at 3200 K for 4.5 ps, cooled it to 1400 K in 9 ps and then to 100 K, and relaxed it. r²SCAN at 500 eV (PAW, Γ point, dipole correction) then relaxed it for up to 12 steps, towards 0.12 eV/Å. Atoms tagged 0 stayed where the potentials put them, and those tagged 2 moved as one body. The undoped stacks' and crystalline oxides' values were calculated beforehand in the DFT code, with the same PAW files. A threshold shift is the vacuum step of a blank, which is the same stack with a layer of HfO₂, less this stack's.", "check_against_measurements": "This method missed its check: for six elements, differences between mean shifts were 0.32 V off, where 0.25 was allowed and predicting no change gives 0.44. That supports a large change's direction, and not its size. The other quantities are unchecked. No measured shift was compared for Cs. No measured shift was compared for Ga.", "limits": "There is no silicon channel, gate metal or fixed charge, and the layer was put at the interface by hand. The potentials have no explicit long-range electrostatics. PET-MAD's energies favour large dipoles more than r²SCAN's do, so it probably exaggerates differences between layers. The slab's free faces can set its gap. The melt's height is fixed by an assumed volume for each oxide, which the added thickness mostly repeats.", "note": "This is one small glass. Its step scatters from glass to glass by 0.6 to 1.2 V, depending on the layer, so only the mean of many is a prediction. A state's shares are as the DFT code divides it among the atoms, and another division would give other shares.", "zero_of_the_shifts": "The blank only adds HfO₂ to HfO₂, which should shift nothing, yet its vacuum step lies 0.26 ± 0.05 V from that of the stack with no layer, for an unknown cause. So the zero of these shifts is unsure by about that much, and those from the blank were mostly more negative than the measured ones.", "threshold_shift_of_all_cells_V": {"mean": -1.679, "standard_error": 0.126, "cells": 123, "mean_from_the_stack_with_no_layer": -1.419}, "r2SCAN": {"vacuum_step_hafnia_less_silica_eV": 0.427, "slab_gap_eV": 3.513, "highest_filled_state_shares": {"O": 0.93, "Si": 0.0, "Hf": 0.05, "Ga": 0.0, "Cs": 0.02}, "lowest_empty_state_shares": {"O": 0.7, "Si": 0.23, "Hf": 0.01, "Ga": 0.01, "Cs": 0.06}, "threshold_shift_V": -1.426, "largest_force_left_eV_per_angstrom": 0.087, "dopants": {"Cs": {"effective_coordination_number": 5.35, "oxygen_bond_angstrom": 3.021, "share_of_its_oxygens_on_Si": 0.38, "share_of_its_oxygens_on_Hf": 0.58}, "Ga": {"effective_coordination_number": 3.89, "oxygen_bond_angstrom": 1.85, "share_of_its_oxygens_on_Si": 0.14, "share_of_its_oxygens_on_Hf": 0.71}}, "Si_O_Si_bridges": 48, "oxygens_on_one_Si": 1, "O_O_bonds": 0}, "structure_from_the_learned_potentials": {"cell_angstrom": [10.5, 10.5, 30.0], "elements": "O O Si Si Si Si O Si O O O Si O O O O O O O O Si Si Si Si O O O O O O O Si O O O O O O Si O Si O O O Si Si Si Si O O Si Si Si O O O Si O O O O O O Si Si Si O O O O O O Hf O O O Hf O Hf O O Hf Hf O Hf O O O O Hf O Hf Hf O O O O O O O O O O O O O O O O Hf O O Hf Hf O Hf O O O O Hf Hf Hf O Hf Hf Hf Hf O O O O O O Hf O O O O Hf Hf O O Hf O Ga Cs Cs O O Ga Cs O Cs Cs O O Cs", "tags": "01000011111001110101001001000010001001101101101111101111101100010011000011211122222122212221112211222121211111121222211212121221121122211211212111111111111111", "positions_angstrom": [[1.488, 1.186, 6.927], [3.639, 1.518, 9.805], [5.208, 3.607, 6.271], [2.001, 6.512, 8.492], [0.108, 1.765, 7.621], [2.524, 10.424, 6.701], [0.271, 3.927, 11.046], [8.087, 1.204, 11.752], [3.547, 3.344, 11.703], [1.596, 1.666, 11.501], [4.616, 2.454, 18.702], [10.142, 4.735, 7.921], [2.964, 9.984, 8.22], [5.647, 9.28, 12.818], [4.697, 9.665, 10.257], [7.967, 0.104, 12.911], [0.076, 7.246, 5.127], [8.831, 8.061, 12.828], [6.92, 10.474, 6.139], [3.862, 0.657, 12.266], [5.449, 0.636, 6.473], [6.545, 5.991, 6.412], [4.147, 4.831, 11.508], [3.738, 6.014, 6.136], [5.057, 3.62, 7.887], [6.607, 3.817, 9.93], [7.717, 6.801, 5.656], [5.443, 2.107, 5.794], [2.614, 6.814, 5.303], [1.752, 9.341, 5.769], [2.246, 7.163, 9.947], [5.653, 4.68, 8.95], [9.348, 0.839, 7.112], [1.266, 7.563, 7.496], [7.221, 8.744, 14.582], [9.539, 5.99, 7.1], [3.376, 6.123, 7.721], [3.241, 8.576, 12.085], [9.492, 4.878, 10.695], [9.103, 8.836, 6.242], [4.438, 9.655, 11.863], [6.986, 2.371, 12.106], [10.342, 3.314, 7.141], [9.578, 1.812, 11.788], [6.855, 3.868, 11.509], [9.23, 7.217, 6.056], [3.195, 1.811, 11.325], [7.351, 9.05, 12.897], [4.493, 5.227, 9.973], [9.124, 4.485, 9.172], [0.277, 2.302, 10.82], [4.172, 0.146, 9.098], [2.369, 7.332, 11.546], [8.274, 4.604, 11.759], [9.744, 6.446, 10.786], [9.681, 9.038, 10.445], [9.853, 7.858, 11.577], [7.96, 9.428, 8.336], [0.193, 1.823, 9.268], [7.897, 0.614, 10.269], [6.523, 4.466, 5.845], [3.907, 4.44, 5.708], [3.986, 0.092, 5.953], [8.144, 9.515, 9.966], [1.427, 7.761, 5.879], [8.323, 10.082, 6.91], [5.639, 4.705, 12.238], [3.127, 5.958, 12.106], [5.176, 6.732, 5.946], [1.083, 5.178, 8.532], [6.45, 5.825, 8.063], [5.37, 0.556, 8.093], [7.439, 1.519, 20.632], [0.734, 5.786, 19.103], [7.535, 4.208, 23.05], [9.216, 7.88, 20.209], [2.379, 9.246, 18.956], [7.605, 3.068, 19.375], [7.536, 7.989, 24.429], [0.54, 6.742, 22.848], [4.035, 4.214, 23.06], [5.786, 5.325, 23.334], [4.033, 7.992, 24.435], [9.257, 5.53, 21.26], [5.786, 0.081, 23.342], [0.535, 4.213, 23.06], [9.285, 1.443, 24.822], [5.746, 0.219, 21.18], [2.284, 1.448, 24.83], [4.035, 2.744, 24.453], [5.785, 1.445, 24.82], [2.061, 4.331, 19.366], [7.63, 6.756, 20.742], [4.099, 0.015, 19.072], [2.285, 9.14, 24.866], [2.285, 3.893, 24.873], [2.368, 0.284, 21.24], [5.468, 0.131, 16.407], [9.282, 3.888, 24.871], [0.538, 9.467, 23.05], [4.028, 1.495, 22.867], [4.205, 7.923, 18.971], [2.284, 6.698, 24.813], [6.942, 5.963, 19.046], [7.534, 1.49, 22.864], [1.028, 0.357, 18.982], [2.333, 5.545, 21.214], [0.399, 2.895, 19.333], [3.993, 5.374, 19.14], [5.846, 9.415, 19.386], [2.008, 3.765, 17.473], [4.023, 6.743, 22.849], [0.357, 6.832, 20.71], [0.537, 7.99, 24.434], [5.787, 9.136, 24.861], [2.285, 0.086, 23.347], [7.535, 9.463, 23.043], [5.668, 2.761, 21.0], [7.296, 0.227, 19.127], [4.033, 9.467, 23.05], [5.359, 6.556, 17.743], [0.535, 2.743, 24.454], [4.09, 1.538, 20.69], [9.286, 6.693, 24.802], [0.732, 1.45, 20.703], [9.285, 5.324, 23.334], [2.285, 5.33, 23.338], [3.998, 6.744, 20.721], [6.008, 8.036, 20.792], [5.788, 3.89, 24.872], [2.502, 2.79, 20.668], [2.066, 8.002, 20.496], [5.783, 6.696, 24.8], [0.537, 1.495, 22.867], [7.535, 2.741, 24.45], [1.7, 8.513, 17.396], [9.328, 0.802, 21.136], [9.284, 9.134, 24.86], [10.246, 1.714, 16.293], [5.875, 4.044, 19.37], [9.287, 0.08, 23.343], [5.683, 5.472, 21.186], [7.533, 6.737, 22.846], [1.137, 1.935, 17.532], [7.248, 8.748, 11.079], [5.922, 8.916, 15.933], [7.141, 5.84, 14.558], [9.157, 4.618, 17.638], [4.958, 7.317, 15.925], [5.798, 4.685, 17.264], [4.324, 1.11, 17.445], [2.172, 6.177, 15.806], [0.899, 7.699, 12.176], [1.324, 10.334, 14.397], [7.542, 1.822, 15.591], [2.694, 1.018, 16.711], [6.54, 8.338, 17.715], [9.334, 9.276, 17.514]]}, "structure_after_r2SCAN": {"cell_angstrom": [10.5, 10.5, 30.0], "elements": "O O Si Si Si Si O Si O O O Si O O O O O O O O Si Si Si Si O O O O O O O Si O O O O O O Si O Si O O O Si Si Si Si O O Si Si Si O O O Si O O O O O O Si Si Si O O O O O O Hf O O O Hf O Hf O O Hf Hf O Hf O O O O Hf O Hf Hf O O O O O O O O O O O O O O O O Hf O O Hf Hf O Hf O O O O Hf Hf Hf O Hf Hf Hf Hf O O O O O O Hf O O O O Hf Hf O O Hf O Ga Cs Cs O O Ga Cs O Cs Cs O O Cs", "tags": "01000011111001110101001001000010001001101101101111101111101100010011000011211122222122212221112211222121211111121222211212121221121122211211212111111111111111", "positions_angstrom": [[1.488, 1.186, 6.927], [3.641, 1.519, 9.788], [5.208, 3.607, 6.271], [2.001, 6.512, 8.492], [0.108, 1.765, 7.621], [2.524, 10.424, 6.701], [0.322, 3.921, 11.007], [8.141, 1.167, 11.752], [3.604, 3.324, 11.7], [1.636, 1.664, 11.486], [4.848, 2.227, 18.293], [10.142, 4.735, 7.921], [2.964, 9.984, 8.22], [5.774, 9.334, 12.731], [4.744, 9.666, 10.223], [8.082, 0.031, 12.868], [0.076, 7.246, 5.127], [9.002, 8.054, 12.724], [6.92, 10.474, 6.139], [3.905, 0.639, 12.236], [5.449, 0.636, 6.473], [6.545, 5.991, 6.412], [4.21, 4.807, 11.514], [3.738, 6.014, 6.136], [5.057, 3.62, 7.887], [6.617, 3.803, 9.907], [7.717, 6.801, 5.656], [5.443, 2.107, 5.794], [2.614, 6.814, 5.303], [1.752, 9.341, 5.769], [2.324, 7.16, 9.919], [5.653, 4.68, 8.95], [9.348, 0.839, 7.112], [1.266, 7.563, 7.496], [7.329, 8.485, 14.376], [9.539, 5.99, 7.1], [3.376, 6.123, 7.721], [3.371, 8.534, 12.052], [9.542, 4.869, 10.664], [9.103, 8.836, 6.242], [4.526, 9.658, 11.837], [7.041, 2.34, 12.077], [10.342, 3.314, 7.141], [9.614, 1.817, 11.754], [6.901, 3.835, 11.484], [9.23, 7.217, 6.056], [3.233, 1.799, 11.323], [7.47, 8.969, 12.796], [4.507, 5.222, 9.971], [9.126, 4.467, 9.154], [0.32, 2.295, 10.809], [4.172, 0.146, 9.098], [2.481, 7.313, 11.518], [8.32, 4.587, 11.705], [9.842, 6.427, 10.699], [9.776, 9.022, 10.342], [9.983, 7.844, 11.477], [7.96, 9.428, 8.336], [0.22, 1.813, 9.255], [7.941, 0.57, 10.268], [6.523, 4.466, 5.845], [3.907, 4.44, 5.708], [3.986, 0.092, 5.953], [8.214, 9.486, 9.948], [1.427, 7.761, 5.879], [8.323, 10.082, 6.91], [5.702, 4.686, 12.219], [3.18, 5.927, 12.092], [5.176, 6.732, 5.946], [1.083, 5.178, 8.532], [6.45, 5.825, 8.063], [5.37, 0.556, 8.093], [7.7, 1.243, 20.202], [1.044, 5.558, 18.692], [7.802, 3.888, 22.626], [9.477, 7.61, 19.8], [2.6, 9.02, 18.68], [7.865, 2.798, 18.934], [7.803, 7.669, 24.004], [0.807, 6.422, 22.423], [4.302, 3.893, 22.635], [6.053, 5.004, 22.909], [4.301, 7.672, 24.01], [9.522, 5.239, 20.82], [6.053, -0.24, 22.917], [0.803, 3.892, 22.635], [9.552, 1.123, 24.397], [5.998, -0.068, 20.754], [2.552, 1.128, 24.404], [4.302, 2.424, 24.028], [6.053, 1.125, 24.395], [2.335, 4.071, 18.966], [7.895, 6.479, 20.334], [4.314, -0.217, 18.66], [2.553, 8.82, 24.441], [2.552, 3.572, 24.448], [2.62, -0.012, 20.79], [5.582, -0.116, 16.033], [9.549, 3.568, 24.446], [0.805, 9.146, 22.625], [4.295, 1.174, 22.442], [4.424, 7.7, 18.636], [2.551, 6.377, 24.388], [7.196, 5.698, 18.634], [7.801, 1.17, 22.44], [1.26, 0.156, 18.568], [2.606, 5.246, 20.793], [0.651, 2.696, 18.965], [4.254, 5.132, 18.718], [6.06, 9.157, 19.013], [2.237, 3.552, 17.056], [4.29, 6.422, 22.424], [0.609, 6.559, 20.313], [0.804, 7.67, 24.009], [6.055, 8.816, 24.436], [2.553, -0.234, 22.922], [7.803, 9.143, 22.618], [5.944, 2.481, 20.585], [7.499, -0.014, 18.677], [4.301, 9.147, 22.625], [5.562, 6.274, 17.37], [0.802, 2.423, 24.029], [4.346, 1.277, 20.292], [9.554, 6.373, 24.377], [0.986, 1.209, 20.296], [9.552, 5.004, 22.909], [2.552, 5.01, 22.913], [4.246, 6.47, 20.335], [6.289, 7.761, 20.39], [6.056, 3.57, 24.447], [2.769, 2.516, 20.264], [2.309, 7.731, 20.18], [6.051, 6.376, 24.375], [0.804, 1.175, 22.442], [7.802, 2.421, 24.025], [1.879, 8.303, 17.125], [9.584, 0.538, 20.684], [9.551, 8.813, 24.434], [10.408, 1.578, 15.925], [6.142, 3.781, 18.98], [9.554, -0.24, 22.918], [5.944, 5.181, 20.76], [7.801, 6.416, 22.421], [1.326, 1.75, 17.136], [7.347, 8.648, 11.023], [6.006, 8.67, 15.656], [7.529, 5.675, 14.439], [9.477, 4.461, 17.319], [5.072, 7.056, 15.591], [6.057, 4.439, 16.843], [4.46, 0.886, 17.058], [2.281, 6.028, 15.524], [1.008, 7.686, 12.098], [1.314, 10.144, 14.172], [7.583, 1.792, 15.741], [2.858, 0.84, 16.268], [6.738, 8.068, 17.343], [9.534, 9.073, 17.156]]}, "run_times": ["melt and quench of 2 cells with the learned potential PET-MAD, 64 runs (158 atoms): 3,193 to 6,081 s each on 4 vCPUs (AMD EPYC).", "r²SCAN relaxation, 125 runs (158 atoms): 126 to 1,366 s each on 16 vCPUs (AMD EPYC, Intel Xeon).", "HSE06 single point, 4 runs (158 atoms): 643 to 978 s each on 16 vCPUs (AMD EPYC, Intel Xeon)."]}